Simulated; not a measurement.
{"material": "amorphous SiO₂/largely crystalline HfO₂ with an oxide layer of 50% Al and 50% Tc", "family": "dipole layers between amorphous silica and largely crystalline hafnia", "design": {"dopant": "Tc", "codopant": "Al", "share": 50}, "added_cations_1e14_per_cm2": {"Al": 3.63, "Tc": 3.63}, "method": "Learned potentials made this structure. NEP89 quenched the two films, and PET-MAD relaxed them, and then, with every mass set to 25 u, melted the middle of the stack at 5000 K, held it at 3200 K for 4.5 ps, cooled it to 1400 K in 9 ps and then to 100 K, and relaxed it. r²SCAN at 500 eV (PAW, Γ point, dipole correction) then relaxed it for up to 12 steps, towards 0.12 eV/Å. Atoms tagged 0 stayed where the potentials put them, and those tagged 2 moved as one body. The undoped stacks' and crystalline oxides' values were calculated beforehand in the DFT code, with the same PAW files. A threshold shift is the vacuum step of a blank, which is the same stack with a layer of HfO₂, less this stack's. In trials with Tc alone, no chain of bonds joined the silica to the hafnia in 8 of 11 cells. The shift of such a cell is that of two separate faces with the oxide between them, and not of a bonded gate stack.", "check_against_measurements": "This method missed its check: for six elements, differences between mean shifts were 0.32 V off, where 0.25 was allowed and predicting no change gives 0.44. That supports a large change's direction, and not its size. The other quantities are unchecked. Measured with Al alone, in other stacks: +40 mV for each 10¹⁴/cm² (Suarez-Segovia et al., IEEE Electron Device Letters), and +0.12 V for 0.56 nm of its oxide (Zheng et al., IEEE Transactions on Electron Devices, 2022). No measured shift was compared for Tc.", "limits": "There is no silicon channel, gate metal or fixed charge, and the layer was put at the interface by hand. The potentials have no explicit long-range electrostatics. PET-MAD's energies favour large dipoles more than r²SCAN's do, so it probably exaggerates differences between layers. The slab's free faces can set its gap. The melt's height is fixed by an assumed volume for each oxide, which the added thickness mostly repeats.", "note": "This is one small glass. Its step scatters from glass to glass by 0.6 to 1.2 V, depending on the layer, so only the mean of many is a prediction. A state's shares are as the DFT code divides it among the atoms, and another division would give other shares.", "zero_of_the_shifts": "The blank only adds HfO₂ to HfO₂, which should shift nothing, yet its vacuum step lies 0.26 ± 0.05 V from that of the stack with no layer, for an unknown cause. So the zero of these shifts is unsure by about that much, and those from the blank were mostly more negative than the measured ones.", "r2SCAN": {"vacuum_step_hafnia_less_silica_eV": -1.82, "slab_gap_eV": 1.148, "highest_filled_state_shares": {"O": 0.95, "Si": 0.01, "Hf": 0.02, "Tc": 0.01, "Al": 0.01}, "lowest_empty_state_shares": {"O": 0.45, "Si": 0.0, "Hf": 0.03, "Tc": 0.51, "Al": 0.0}, "threshold_shift_V": 0.197, "largest_force_left_eV_per_angstrom": 0.09, "dopants": {"Al": {"effective_coordination_number": 4.19, "oxygen_bond_angstrom": 1.804, "share_of_its_oxygens_on_Si": 0.2, "share_of_its_oxygens_on_Hf": 0.73}, "Tc": {"effective_coordination_number": 4.32, "oxygen_bond_angstrom": 1.768, "share_of_its_oxygens_on_Si": 0.06, "share_of_its_oxygens_on_Hf": 0.61}}, "Si_O_Si_bridges": 45, "oxygens_on_one_Si": 6, "O_O_bonds": 0}, "structure_from_the_learned_potentials": {"cell_angstrom": [10.5, 10.5, 30.0], "elements": "O Si O Si O O O Si Si Si Si O O O O O O O Si O O O O O O O O Si Si O O O Si Si Si Si O O O O O Si O Si Si O O Si O O O Si Si Si O O Si O O O O O O O O O O Si Si O O Si O O O O Hf O Hf O Hf O O O O O O O Hf O O O O Hf O Hf Hf Hf Hf Hf O O O O O O O O Hf Hf O O O O O O O O Hf Hf O O Hf O Hf O O Hf O Hf O Hf O O Hf O Hf O Hf Hf O Hf O O Tc Tc O Tc O O Al O Al O O O O O O Al Al O O O Tc O O O O O O O", "tags": "1110001101110111100011001101110100101100111100011110000000010000010000011221121111111212211212212211222212111121112221121222222221121121221211221111111111111111111111111111", "positions_angstrom": [[8.708, 4.657, 12.155], [3.524, 1.941, 11.848], [6.756, 2.29, 9.791], [8.991, 2.382, 6.15], [5.299, 9.043, 7.049], [9.316, 6.219, 5.064], [2.544, 0.765, 12.458], [8.962, 0.294, 11.244], [4.609, 7.704, 7.632], [3.581, 3.972, 14.111], [6.5, 2.082, 11.378], [1.828, 10.444, 10.089], [9.418, 9.768, 7.412], [4.554, 6.747, 17.234], [7.418, 5.3, 9.85], [2.054, 6.906, 9.637], [4.149, 5.299, 9.446], [3.86, 3.095, 7.938], [1.38, 1.75, 6.509], [6.755, 5.609, 5.057], [3.244, 3.303, 12.64], [4.533, 7.81, 9.226], [10.026, 8.776, 5.063], [5.055, 3.831, 5.798], [6.439, 3.634, 11.835], [8.809, 0.689, 9.654], [8.08, 2.36, 7.504], [3.625, 6.754, 10.069], [0.836, 5.822, 9.87], [5.41, 8.066, 13.772], [10.437, 7.407, 7.262], [7.719, 1.12, 11.948], [5.292, 5.45, 5.73], [2.692, 6.386, 6.081], [2.691, 0.965, 9.203], [8.342, 5.941, 8.69], [3.85, 6.962, 11.608], [9.913, 5.608, 9.126], [0.071, 2.704, 6.423], [8.96, 0.892, 5.446], [1.723, 4.451, 9.473], [1.352, 0.038, 11.632], [7.524, 3.228, 14.436], [10.386, 8.244, 11.178], [9.948, 10.167, 5.914], [8.339, 5.241, 7.249], [8.464, 3.611, 5.231], [7.649, 1.417, 8.766], [9.009, 9.159, 11.55], [1.05, 8.994, 12.044], [5.087, 1.452, 11.848], [4.161, 2.634, 6.416], [5.199, 0.071, 7.564], [8.218, 5.172, 5.63], [0.951, 0.298, 5.911], [2.693, 2.35, 5.744], [10.4, 7.28, 5.631], [2.547, 5.174, 7.174], [3.906, 0.121, 8.543], [10.435, 8.612, 9.588], [8.208, 7.57, 8.531], [5.4, 6.366, 7.097], [3.919, 6.022, 5.047], [6.625, 0.3, 8.272], [1.715, 1.569, 8.073], [3.166, 2.107, 10.267], [4.995, 1.237, 6.438], [9.597, 8.398, 8.262], [3.162, 4.442, 8.502], [3.12, 7.67, 6.975], [1.366, 6.71, 5.23], [7.217, 5.004, 11.442], [2.992, 3.13, 20.976], [1.77, 9.706, 24.949], [1.771, 6.208, 24.953], [5.284, 4.67, 19.536], [6.498, 2.869, 19.672], [1.768, 2.706, 24.949], [2.9, 7.77, 17.208], [7.754, 6.561, 21.384], [9.042, 0.778, 20.69], [8.113, 7.259, 19.194], [0.043, 6.188, 21.197], [5.908, 5.039, 15.695], [5.364, 2.662, 21.337], [4.175, 4.458, 22.94], [2.808, 9.718, 20.901], [9.425, 4.464, 22.938], [2.921, 7.957, 24.525], [2.34, 9.787, 17.681], [0.08, 9.784, 21.268], [9.428, 7.956, 22.94], [5.209, 9.757, 21.321], [2.917, 0.956, 24.522], [6.696, 0.959, 23.136], [1.366, 6.22, 19.646], [0.335, 9.706, 23.42], [5.586, 6.208, 23.424], [4.148, 8.075, 20.858], [9.24, 7.995, 20.795], [9.422, 0.963, 22.937], [1.45, 4.458, 23.135], [9.461, 9.71, 24.888], [9.459, 2.711, 24.889], [5.618, 7.62, 19.492], [9.463, 6.208, 24.895], [10.215, 2.959, 13.866], [7.841, 4.51, 20.021], [3.892, 1.078, 20.904], [1.509, 4.088, 16.827], [6.7, 4.459, 23.134], [6.832, 5.74, 18.03], [1.633, 6.261, 17.35], [2.915, 5.979, 20.842], [4.171, 0.958, 22.939], [7.022, 6.208, 24.952], [4.212, 9.709, 24.897], [1.266, 4.259, 19.024], [6.135, 1.989, 15.742], [8.167, 0.958, 24.521], [10.166, 3.258, 16.916], [4.212, 6.206, 24.893], [8.171, 7.957, 24.523], [1.455, 7.957, 23.133], [2.918, 4.456, 24.523], [7.019, 2.71, 24.95], [6.702, 7.956, 23.135], [5.582, 2.709, 23.423], [7.021, 9.707, 24.95], [1.316, 9.708, 19.548], [0.014, 2.824, 21.1], [5.583, 9.707, 23.424], [7.946, 2.421, 21.278], [8.069, 9.633, 20.704], [0.332, 2.708, 23.42], [8.035, 1.715, 18.949], [8.169, 4.458, 24.523], [1.446, 0.957, 23.133], [9.279, 1.605, 17.443], [0.334, 6.209, 23.424], [4.912, 0.554, 16.477], [3.423, 0.989, 17.705], [4.177, 7.964, 22.942], [4.209, 2.708, 24.892], [5.335, 5.042, 17.256], [6.767, 6.272, 19.896], [9.304, 5.316, 14.868], [8.94, 4.033, 13.857], [2.772, 7.857, 19.215], [3.729, 4.349, 17.356], [4.969, 6.56, 12.842], [10.422, 0.839, 11.743], [8.966, 3.878, 21.257], [5.87, 0.202, 14.246], [2.216, 2.254, 16.988], [6.141, 3.136, 17.45], [2.217, 4.199, 14.983], [0.223, 7.991, 19.342], [6.464, 8.801, 16.172], [1.512, 2.89, 20.102], [4.083, 4.605, 21.075], [4.219, 5.422, 13.869], [2.156, 1.262, 19.588], [10.226, 0.438, 18.877], [5.335, 9.266, 15.042], [4.833, 1.401, 19.161], [0.147, 6.629, 11.26], [3.669, 8.869, 15.566], [6.53, 6.205, 12.186], [4.623, 2.92, 14.813], [7.96, 1.15, 16.123], [5.338, 6.168, 21.38]]}, "structure_after_r2SCAN": {"cell_angstrom": [10.5, 10.5, 30.0], "elements": "O Si O Si O O O Si Si Si Si O O O O O O O Si O O O O O O O O Si Si O O O Si Si Si Si O O O O O Si O Si Si O O Si O O O Si Si Si O O Si O O O O O O O O O O Si Si O O Si O O O O Hf O Hf O Hf O O O O O O O Hf O O O O Hf O Hf Hf Hf Hf Hf O O O O O O O O Hf Hf O O O O O O O O Hf Hf O O Hf O Hf O O Hf O Hf O Hf O O Hf O Hf O Hf Hf O Hf O O Tc Tc O Tc O O Al O Al O O O O O O Al Al O O O Tc O O O O O O O", "tags": "1110001101110111100011001101110100101100111100011110000000010000010000011221121111111212211212212211222212111121112221121222222221121121221211221111111111111111111111111111", "positions_angstrom": [[8.858, 4.627, 12.123], [3.598, 1.912, 11.862], [6.797, 2.288, 9.808], [8.991, 2.382, 6.15], [5.299, 9.043, 7.049], [9.316, 6.219, 5.064], [2.592, 0.752, 12.46], [9.008, 0.286, 11.232], [4.609, 7.704, 7.632], [3.88, 3.934, 14.165], [6.566, 2.064, 11.393], [1.853, 10.447, 10.085], [9.418, 9.768, 7.412], [4.954, 6.785, 17.341], [7.462, 5.258, 9.863], [2.097, 6.908, 9.688], [4.165, 5.278, 9.448], [3.86, 3.095, 7.938], [1.38, 1.75, 6.509], [6.755, 5.609, 5.057], [3.435, 3.248, 12.73], [4.554, 7.795, 9.229], [10.026, 8.776, 5.063], [5.055, 3.831, 5.798], [6.564, 3.605, 11.893], [8.823, 0.674, 9.648], [8.08, 2.36, 7.504], [3.674, 6.731, 10.088], [0.854, 5.837, 9.871], [5.591, 8.127, 13.705], [10.437, 7.407, 7.262], [7.787, 1.112, 11.963], [5.292, 5.45, 5.73], [2.692, 6.386, 6.081], [2.705, 0.98, 9.203], [8.342, 5.941, 8.69], [3.97, 6.908, 11.624], [9.927, 5.638, 9.13], [0.071, 2.704, 6.423], [8.96, 0.892, 5.446], [1.729, 4.46, 9.481], [1.395, 0.036, 11.627], [7.883, 3.253, 14.494], [10.418, 8.247, 11.173], [9.948, 10.167, 5.914], [8.339, 5.241, 7.249], [8.464, 3.611, 5.231], [7.66, 1.409, 8.762], [9.049, 9.157, 11.557], [1.091, 8.991, 12.033], [5.156, 1.414, 11.834], [4.161, 2.634, 6.416], [5.199, 0.071, 7.564], [8.218, 5.172, 5.63], [0.951, 0.298, 5.911], [2.693, 2.35, 5.744], [10.4, 7.28, 5.631], [2.547, 5.174, 7.174], [3.906, 0.121, 8.543], [10.452, 8.604, 9.582], [8.208, 7.57, 8.531], [5.4, 6.366, 7.097], [3.919, 6.022, 5.047], [6.625, 0.3, 8.272], [1.715, 1.569, 8.073], [3.193, 2.107, 10.292], [4.995, 1.237, 6.438], [9.597, 8.398, 8.262], [3.162, 4.442, 8.502], [3.12, 7.67, 6.975], [1.366, 6.71, 5.23], [7.334, 4.969, 11.46], [3.4, 3.145, 21.077], [2.175, 9.718, 25.059], [2.176, 6.22, 25.063], [5.69, 4.684, 19.619], [6.873, 2.872, 19.74], [2.174, 2.717, 25.059], [3.277, 7.793, 17.312], [8.162, 6.599, 21.496], [9.454, 0.799, 20.786], [8.558, 7.248, 19.272], [0.461, 6.223, 21.306], [6.23, 5.04, 15.764], [5.766, 2.705, 21.435], [4.58, 4.47, 23.05], [3.22, 9.724, 21.006], [9.83, 4.475, 23.048], [3.326, 7.968, 24.635], [2.756, 9.811, 17.798], [0.489, 9.792, 21.374], [9.834, 7.967, 23.05], [5.624, 9.749, 21.415], [3.322, 0.968, 24.632], [7.101, 0.97, 23.246], [1.789, 6.222, 19.754], [0.74, 9.718, 23.53], [5.991, 6.219, 23.534], [4.565, 8.091, 20.961], [9.672, 8.021, 20.909], [9.827, 0.974, 23.047], [1.855, 4.47, 23.245], [9.866, 9.722, 24.998], [9.864, 2.722, 24.999], [6.046, 7.594, 19.577], [9.868, 6.219, 25.005], [10.52, 2.953, 13.699], [8.229, 4.534, 20.152], [4.292, 1.094, 21.018], [1.886, 4.091, 16.935], [7.105, 4.471, 23.244], [7.247, 5.7, 18.094], [2.047, 6.265, 17.463], [3.334, 5.974, 20.943], [4.576, 0.969, 23.049], [7.427, 6.219, 25.062], [4.617, 9.72, 25.007], [1.649, 4.268, 19.147], [6.493, 2.02, 15.809], [8.572, 0.97, 24.631], [10.552, 3.254, 16.999], [4.617, 6.217, 25.003], [8.576, 7.969, 24.633], [1.86, 7.969, 23.243], [3.323, 4.467, 24.633], [7.424, 2.721, 25.06], [7.107, 7.968, 23.245], [5.987, 2.721, 23.533], [7.426, 9.718, 25.06], [1.721, 9.732, 19.652], [0.411, 2.825, 21.211], [5.988, 9.718, 23.534], [8.334, 2.422, 21.386], [8.49, 9.644, 20.788], [0.737, 2.72, 23.53], [8.472, 1.784, 19.043], [8.574, 4.47, 24.633], [1.851, 0.969, 23.243], [9.673, 1.6, 17.515], [0.739, 6.22, 23.534], [5.301, 0.547, 16.551], [3.848, 1.0, 17.811], [4.582, 7.975, 23.052], [4.614, 2.719, 25.002], [5.708, 5.088, 17.338], [7.226, 6.303, 19.994], [9.74, 5.317, 14.759], [9.258, 4.035, 13.797], [3.203, 7.862, 19.318], [4.108, 4.392, 17.488], [5.132, 6.561, 12.835], [10.466, 0.834, 11.726], [9.356, 3.863, 21.377], [6.157, 0.25, 14.274], [2.638, 2.281, 17.144], [6.479, 3.135, 17.536], [2.55, 4.153, 15.093], [0.642, 8.008, 19.442], [6.813, 8.748, 16.056], [1.914, 2.905, 20.217], [4.508, 4.607, 21.185], [4.485, 5.399, 13.904], [2.558, 1.272, 19.722], [10.636, 0.456, 18.978], [5.632, 9.282, 15.016], [5.255, 1.388, 19.284], [0.173, 6.632, 11.265], [4.001, 8.876, 15.647], [6.704, 6.196, 12.214], [4.967, 2.924, 14.861], [8.317, 1.201, 16.215], [5.76, 6.151, 21.479]]}, "run_times": ["melt and quench of 2 cells with the learned potential PET-MAD, 64 runs (172 atoms): 3,551 to 6,414 s each on 4 vCPUs (AMD EPYC, Intel Xeon).", "r²SCAN relaxation, 128 runs (172 atoms): 168 to 1,793 s each on 16 vCPUs (AMD EPYC, Intel Xeon).", "HSE06 single point, 2 runs (172 atoms): 1,101 to 1,253 s each on 16 vCPUs (AMD EPYC, Intel Xeon)."]}